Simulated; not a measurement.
{"formula": "Sr2Ca2Bi2S", "space_group": "I4/mmm", "property": "refractive index and optical absorption", "method": {"name": "r²SCAN with spin–orbit coupling, by independent particles, with the shift that would give HSE06's gap without the coupling, and without excitons, local fields or phonons", "program": "dft", "known_error": "In our tests it missed 15 measured gaps of compounds of Tl, Pb or Bi by 0.4 eV on average, mostly too low, and eight refractive indices were 4% too high."}, "notes": ["Each transition is smeared by 0.1 eV, which limits how well an onset is placed.", "The remaining notes are on the crystal's structure and ground state.", "Without spin–orbit coupling, the gap in r²SCAN+rVV10 of a compound of Pb, Bi or Po can be far wider than the real one, as it is in PbTe and Bi₂Te₃.", "With spin–orbit coupling a gap in r²SCAN+rVV10 is usually too narrow, so it needn't be nearer the real one than the gap without."], "values": {"refractive_index_at_long_wavelengths": 3.2, "electronic_permittivity": 10.3, "refractive_index_at_589_nm": 3.59, "refractive_index_at_589_nm_by_polarisation": {"across c": 3.54, "along c": 3.7}, "birefringence_at_long_wavelengths": 0.192, "birefringence_at_589_nm": 0.164, "abbe_number": null, "onset_of_direct_absorption_at_1_per_μm_eV": 0.9, "onset_above_band_gap_eV": 0.1, "onset_of_direct_absorption_at_10_per_μm_eV": 1.5, "direct_absorption_at_589_nm_per_μm": 22, "efficiency_of_an_ideal_solar_cell_0.5_μm_thick_by_direct_absorption_percent": 24.6}, "structure": {"cell": {"a": 5.201, "c": 17.346}, "sites": [["Sr", "4e", 0, 0, 0.1738], ["Ca", "4c", 0, 0.5, 0], ["Bi", "4e", 0, 0, 0.3684], ["S", "2a", 0, 0, 0]], "relaxed_in": "r²SCAN+rVV10", "starting_structure": "a calculated one from the Alexandria database"}, "ground_state": {"method": "r²SCAN+rVV10", "program": "dft", "energy_above_hull_meV_per_atom": 0, "magnetic_order": "none"}, "notes_on_the_results": {"notes": ["Every transition is moved down by 0.03 eV, which without the coupling would make the least direct gap 1.25 eV, as in HSE06. The coupling narrows r²SCAN's least direct gap by 0.42 eV, to 0.86 eV, which the shift makes 0.83 eV. It narrows r²SCAN's band gap by 0.45 eV, and the same change turns the 1.25 eV in HSE06 into 0.80 eV.", "The polarisations' onsets lie close together: their spread, from where one reaches 1 per μm to where all do, is 0.04 eV.", "Up to 8 eV, the mean ε₂, smoothed, has peaks of 11 at 2.5 eV and 9.7 at 4.2 eV.", "Light of 589 nm lies above the direct gap, so the index there is the real part of a complex one, which we haven't tested and which can change fast with the wavelength. The mean index doesn't rise from 656 nm to 486, where it is 3.54 and 3.21, so it has no Abbe number.", "Sunlight (AM1.5G) offers 54.3 mA/cm² above the band gap of 0.80 eV, of which a film 500 nm thick on a mirror, with no reflection at its front, absorbs 51.6. With only the radiative loss of a perfect absorber with that gap, a film's efficiency would be 24.6%.", "Without the coupling, by the same functional and shift, absorption would reach 1 per μm at 1.33 eV, which is 0.08 eV above its band gap of 1.25 eV; at 589 nm the absorption would be 21 per μm and the index 3.75; a film's efficiency would be 31.1%."]}, "run_times": {"this_property": ["r²SCAN single point, 2 runs (7 atoms): 6 s (36 k-points) and 9 s (147 k-points) on 4 vCPUs (AMD EPYC).", "r²SCAN single point with band energies, 2 runs (7 atoms, 36 k-points): 6 s (bands at 12 k-points) and 15 s (bands at 50 k-points) on 4 vCPUs (AMD EPYC).", "HSE06 single point with band energies (7 atoms, 75 k-points, bands at 1 k-point): 25 s on 16 vCPUs (AMD EPYC).", "r²SCAN+SOC single point with band energies (7 atoms, 36 k-points, with a search for the band edges over many further k-points): 13 s on 16 vCPUs (AMD EPYC).", "r²SCAN+SOC single point with independent-particle optics (7 atoms, 147 k-points, 9,408-point k-mesh for the optics, 122 empty bands): 15 min on 32 vCPUs (AMD EPYC).", "r²SCAN single point with independent-particle optics (7 atoms, 147 k-points, 9,408-point k-mesh for the optics, 61 empty bands): 2.0 min on 16 vCPUs (AMD EPYC).", "r²SCAN single point with independent-particle optics (7 atoms, 64 k-points, 61 empty bands): 54 s on 4 vCPUs (AMD EPYC).", "Together these used 8.9 vCPU-hours."]}}